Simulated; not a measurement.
{"formula": "IrSbSe", "space_group": "Pca2_1", "property": "elastic stiffness", "method": {"name": "r²SCAN, from the stresses under strains of about 1% with the atoms relaxed, at 0 K", "program": "dft", "known_error": "In our tests of r²SCAN on semiconductors and insulators without moments, the bulk modulus was typically 6% from the measured one (167 crystals), and the shear modulus 4%, mostly too high (57)."}, "notes": ["The constants are the independent ones, in Voigt's notation, with x along a and y in the plane of a and b.", "The first three moduli are a polycrystal's, as Hill's means of Reuss's and Voigt's bounds, and they give the sound speeds and the Debye temperature. The hydrostatic bulk modulus is a single crystal's, in the limit of zero pressure. The minimum conductivity is Cahill's estimate of what vibrations alone would carry in the same solid fully disordered, at high temperature, and isn't the crystal's.", "An elastically stable crystal can still have unstable vibrations.", "The values leave out spin–orbit coupling."], "caution": "The crystal's structure or ground state is in some doubt; see the notes after the results.", "structure": {"cell": {"a": 6.232, "b": 6.229, "c": 6.227}, "sites": [["Ir", "4a", 0.0024, 0.2448, 0], ["Sb", "4a", 0.1227, 0.6282, 0.1224], ["Se", "4a", 0.1212, 0.1269, 0.3791]], "relaxed_in": "r²SCAN", "starting_structure": "a calculated one from the Alexandria database"}, "values": {"bulk_modulus_GPa": 142, "shear_modulus_GPa": 90.3, "young_modulus_GPa": 224, "poisson_ratio": 0.24, "elastically_stable": true, "elastic_constants_GPa": {"C11": 293, "C12": 66.4, "C13": 67.0, "C22": 297, "C23": 66.4, "C33": 293, "C44": 78.3, "C55": 75.2, "C66": 78.5}, "density_g_per_cm3": 10.8, "hydrostatic_bulk_modulus_GPa": 142, "bulk_modulus_bounds_GPa": [142, 142], "shear_modulus_bounds_GPa": [88.7, 91.9], "universal_anisotropy_index": 0.18, "bulk_over_shear_modulus": 1.58, "young_moduli_along_x_y_z_GPa": [268, 273, 268], "linear_compressibilities_along_x_y_z_per_TPa": [2.35, 2.31, 2.35], "longitudinal_sound_speed_km_per_s": 4.93, "transverse_sound_speed_km_per_s": 2.89, "mean_sound_speed_km_per_s": 3.21, "debye_temperature_K": 351, "minimum_lattice_thermal_conductivity_W_per_m_K": 0.81}, "measured": ["Measured on IrSbSe (pyrite type, P213): density 11.04 g/cm³ (298 K, ordered, X-ray density)."], "ground_state": {"method": "r²SCAN", "program": "dft", "energy_above_hull_meV_per_atom": 0, "magnetic_order": "none"}, "notes_on_the_results": {"notes": ["The remaining notes are on the crystal's structure and ground state.", "Without spin–orbit coupling, a narrow gap in r²SCAN of a compound of Sb, Te, Hg or Tl can be too wide as well as too narrow."]}, "run_times": {"this_property": ["r²SCAN relaxation in a fixed cell for the elastic constants, 6 runs (12 atoms, 96 k-points, 4 steps): 12 to 20 s each on 16 vCPUs (AMD EPYC), summing to 88 s."]}}